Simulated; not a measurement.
{"subject": "2H-MoSe₂ with Te on 6.25% of the Se sites (2.0×10²¹ cm⁻³)", "series": ["Dopants on 6.25% of the Se sites of 2H-MoSe₂ (2.0×10²¹ cm⁻³)", "Te on Se in 2H-MoSe₂"], "host": {"name": "2H-MoSe₂", "space_group": "P6_3/mmc", "conventional_vectors_ang": {"a": [3.305, 0.0, 0.0], "b": [-1.653, 2.863, 0.0], "c": [0.0, 0.0, 13.093]}, "about": "Its lattice was relaxed beforehand in our DFT code, with r²SCAN+rVV10. It's the bulk layered crystal, and not a monolayer. Where the cell has several layers, only one holds a dopant.", "conduction_edge_at": "0.54 of the way from Γ to K", "valence_edge_at": "Γ"}, "cell": {"about": "One neutral dopant in a periodic cell with the undoped lattice, so the dopants form an ordered array, all of them substitutional, with no pairs, clusters or compensating defects. It doesn't show whether so much can be dissolved, or how much of it would be active in a real sample. In particular, one neutral dopant can't form a negative DX centre by taking another's electron.", "formula": "Mo8Se15Te", "nearest_dopants_apart_ang": 6.6, "vectors_ang": [[3.305, -5.725, 0.0], [-6.611, 0.0, 0.0], [0.0, 0.0, -13.093]]}, "structure": {"method": "r²SCAN+rVV10 in VASP 6.6.1 (our patched build), on a k-mesh of 4×4×4, shifted off Γ, with our own optimiser. PBEsol first relaxed 6 starts with no symmetry in a cell of 72 atoms: the dopant on its site, with its neighbours moved out or in, with a bond broken in either of two ways, and shaken. r²SCAN+rVV10 then relaxed the lowest few there, each with the symmetry that it nearly had, and the best once more with no symmetry and a bond stretched. The lowest, and up to three others that might be lower at this concentration, were then relaxed in this cell. A form with less symmetry is taken only if it's lower by about 0.03 eV. In r²SCAN+rVV10, a dopant whose valence differs from the replaced atom's began with a moment, and unless one is given lost it, or was lower without it. A hybrid's own relaxation, which wasn't run, might trap a carrier that this leaves free.", "site": "Se site, beside 3 Mo", "point_group": "3m", "keeps_the_site's_symmetry": true, "dopant's_move_ang": 0.17, "bonds_ang": ["Mo 2.696", "Mo 2.696", "Mo 2.696"], "the_replaced_atom's_bonds_ang": ["Mo 2.530", "Mo 2.530", "Mo 2.530"], "atoms_near_the_dopant_ang": ["Te 0.000 0.000 0.000", "Mo 1.672 -0.965 1.883", "Mo -1.672 -0.965 1.883", "Mo 0.000 1.931 1.883"]}, "lattice_strain": {"method": "r²SCAN+rVV10 in VASP 6.6.1 (our patched build): the doped cell's stress, less the undoped cell's and corrected for the plane waves' cutoff and the forces left on its atoms, over the host's stiffness. This is the strain that would free the cell, to first order, averaged over the dopant's orientations. It includes the free carriers' own effect. The bands below are at the undoped lattice, and the gap's further change is the undoped host's under this strain, in r²SCAN+rVV10.", "known_error": "Against measured lattices, for 17 dopants in Si, Ge, diamond, GaAs, GaSb and two oxides, the median error in the strain over the dopants' density was 0.25 Å³, or 9%, with every sign right, which passed our check. In those oxides, Nb's in SrTiO₃ was 1% too large, and Sn's in In₂O₃ 37% too small. It has no layered host.", "mean_linear_strain_percent": 0.584, "by_axis_percent": {"across c": 0.392, "along c": 0.967}, "linear_strain_over_the_dopants'_density_ang3": 2.89, "gap's_further_change_eV": 0.042}, "bands": {"method": "Each method is a self-consistent run in VASP 6.6.1 (our patched build) on the structure above, with a Gaussian smearing of 0.08 eV and no spin–orbit coupling. Our own script unfolds its orbitals by projecting them on the host's Bloch states. A doped cell's band edge is where most of the weight of the host's edge state has gone, so the dopant's own states may lie in the gap beyond it. Where the dopant splits degenerate states, an edge or valley is the mean of those that fold onto one k-point of the cell. Changes are from the same cell with no dopant, and an edge's own shift is against the mean potential at the cores of the host's atoms beyond the dopant's neighbours. A share on an atom is that of the weight within all the atoms' spheres. Carriers count as free where over half of their orbital (or 35%, if that gives a whole number of them) lies on the host's few states nearest the edge, or nearly all on its nearest dozen, and the edge itself holds some. Two filled orbitals that share one such state evenly count as one. The plane waves reach 330 eV, with the PAW files Mo_sv, Se_GW and Te_GW. The array folds host states near the conduction edge onto each other, and the dopant's self-consistent potential mixes them. The scattering potential is the root-mean-square matrix element between those that first become nearly level, about 0.03 eV from the edge and 1.10 Å⁻¹ apart, times the cell's volume. Where a second band is nearly level at the same wavevector, the mean includes the element with it too, which may be zero by symmetry. In the Born approximation the rate of scattering between them goes as its square. It isn't a mobility, and says nothing of scattering between other states. It's left out where the dopant mixes them strongly with further levels.", "known_error": "For 11 isovalent dopants in tetrahedral hosts and In₂O₃, HSE06's change of gap, with the lattice free, always had the measured sign, and a median error of 0.02 eV, or 18% (15 to 34% in the meta-GGAs). It missed our check on the differences between one host's dopants. In our tests on F in ZnO and Al in Si, a cutoff of 620 eV with finer grids moved the meta-GGAs' change of gap, Fermi level and mass by at most 1%. For Al in 54 atoms of Si, a finer k-mesh moved HSE06's by 3%, 1% and under 1%. The array's shape matters. For 147 dopants in two shapes of cell, scaled to one concentration, r²SCAN's change of gap differed by a median of 0.012 eV (28% of it), and for one in ten by over 0.04 eV, or more than its own size.", "HSE06, a screened hybrid": {"k_mesh": "3×3×3, through Γ", "spin": "It was run without spin.", "outcome": "It gives no free carriers.", "undoped_gap_eV": 1.388, "gap_change_eV": -0.065, "conduction_edge": {"shift_eV": -0.037, "weight_kept_percent": 98, "on_the_dopant_percent": 4.3, "split_between": [{"shift_eV": -0.05, "weight_percent": 85}, {"shift_eV": 0.034, "weight_percent": 8}]}, "valence_edge": {"shift_eV": 0.028, "weight_kept_percent": 98, "on_the_dopant_percent": 1.3}, "gap_between_the_cell's_filled_and_empty_bands_at_the_k_points_run_eV": 1.31, "next_valleys": [{"band": "conduction", "at": "0.25 of the way from K to H", "from_the_edge_when_undoped_eV": 0.171, "change_eV": 0.089}, {"band": "valence", "at": "K", "from_the_edge_when_undoped_eV": 0.274, "change_eV": -0.013}], "conduction_band_at_the_level_that_one_electron_for_each_dopant_would_reach": {"slope_over_the_undoped_band's": 1.01, "at_each_pair_of_k_points": [0.84, 1.05, 1.03, 1.04], "with_only_the_seven_nearest_put_down_to_the_array": 1.0, "with_the_array's_own_slowing": 0.98, "weight_kept_percent": 97, "on_the_dopant_percent": 2.0, "mostly_in_its_shell": "p", "on_the_replaced_atom_when_undoped_percent": 1.0}, "scattering_potential_for_electrons_eV_ang3": 12.0}, "r²SCAN, a meta-GGA": {"k_mesh": "6×6×6, shifted off Γ", "spin": "It was run without spin.", "outcome": "It gives no free carriers.", "undoped_gap_eV": 0.998, "gap_change_eV": -0.051, "conduction_edge": {"shift_eV": -0.029, "weight_kept_percent": 98, "on_the_dopant_percent": 4.1, "split_between": [{"shift_eV": -0.041, "weight_percent": 85}, {"shift_eV": 0.031, "weight_percent": 7}]}, "valence_edge": {"shift_eV": 0.022, "weight_kept_percent": 98, "on_the_dopant_percent": 1.2}, "gap_between_the_cell's_filled_and_empty_bands_at_the_k_points_run_eV": 0.934, "next_valleys": [{"band": "conduction", "at": "0.25 of the way from K to H", "from_the_edge_when_undoped_eV": 0.179, "change_eV": 0.075}, {"band": "valence", "at": "K", "from_the_edge_when_undoped_eV": 0.323, "change_eV": -0.018}], "conduction_band_at_the_level_that_one_electron_for_each_dopant_would_reach": {"slope_over_the_undoped_band's": 1.01, "at_each_pair_of_k_points": [0.85, 1.04, 1.02, 1.04], "with_only_the_seven_nearest_put_down_to_the_array": 1.0, "with_the_array's_own_slowing": 0.98, "weight_kept_percent": 97, "on_the_dopant_percent": 1.9, "mostly_in_its_shell": "p", "on_the_replaced_atom_when_undoped_percent": 1.0}, "scattering_potential_for_electrons_eV_ang3": 11.0}, "TASK, a meta-GGA made for band gaps": {"k_mesh": "6×6×6, shifted off Γ", "spin": "It was run without spin.", "outcome": "It gives no free carriers.", "undoped_gap_eV": 1.223, "gap_change_eV": -0.06, "conduction_edge": {"shift_eV": -0.034, "weight_kept_percent": 97, "on_the_dopant_percent": 4.1, "split_between": [{"shift_eV": -0.043, "weight_percent": 85}, {"shift_eV": 0.036, "weight_percent": 12}]}, "valence_edge": {"shift_eV": 0.027, "weight_kept_percent": 98, "on_the_dopant_percent": 1.2}, "gap_between_the_cell's_filled_and_empty_bands_at_the_k_points_run_eV": 1.153, "next_valleys": [{"band": "conduction", "at": "0.25 of the way from K to H", "from_the_edge_when_undoped_eV": 0.032, "change_eV": 0.086}, {"band": "valence", "at": "K", "from_the_edge_when_undoped_eV": 0.33, "change_eV": -0.019}], "conduction_band_at_the_level_that_one_electron_for_each_dopant_would_reach": {"slope_over_the_undoped_band's": 1.04, "at_each_pair_of_k_points": [0.89, 1.09, 1.05, 1.08], "with_only_the_seven_nearest_put_down_to_the_array": 1.04, "with_the_array's_own_slowing": 0.98, "weight_kept_percent": 96, "on_the_dopant_percent": 1.8, "mostly_in_its_shell": "p", "on_the_replaced_atom_when_undoped_percent": 1.1}, "scattering_potential_for_electrons_eV_ang3": 9.0}, "LAK, a meta-GGA made for gaps and bonding": {"k_mesh": "6×6×6, shifted off Γ", "spin": "It was run without spin.", "outcome": "It gives no free carriers.", "undoped_gap_eV": 1.062, "gap_change_eV": -0.048, "conduction_edge": {"shift_eV": -0.024, "weight_kept_percent": 98, "on_the_dopant_percent": 3.7}, "valence_edge": {"shift_eV": 0.024, "weight_kept_percent": 98, "on_the_dopant_percent": 1.3}, "gap_between_the_cell's_filled_and_empty_bands_at_the_k_points_run_eV": 1.005, "next_valleys": [{"band": "conduction", "at": "0.25 of the way from K to H", "from_the_edge_when_undoped_eV": 0.172, "change_eV": 0.075}, {"band": "valence", "at": "K", "from_the_edge_when_undoped_eV": 0.315, "change_eV": -0.021}], "conduction_band_at_the_level_that_one_electron_for_each_dopant_would_reach": {"slope_over_the_undoped_band's": 1.0, "at_each_pair_of_k_points": [0.84, 1.04, 1.02, 1.04], "with_only_the_seven_nearest_put_down_to_the_array": 1.0, "with_the_array's_own_slowing": 0.98, "weight_kept_percent": 97, "on_the_dopant_percent": 1.8, "mostly_in_its_shell": "p", "on_the_replaced_atom_when_undoped_percent": 1.0}, "scattering_potential_for_electrons_eV_ang3": 11.0}, "agreement": "The methods agree on the number of free carriers. At the undoped lattice the gap narrows in HSE06, r²SCAN, TASK and LAK."}, "repeat_in_a_second_code": {"method": "This case was drawn to be run in PBEsol in both VASP and Quantum ESPRESSO 7.5 (PseudoDojo's norm-conserving potentials, at 90 Ry), on the same structure and k-points. That tests the programs and potentials, and not the functional or our unfolding, since both take VASP's weights. Nor are these strains predictions, as the atoms aren't at rest in PBEsol.", "gap_change_eV": {"VASP": -0.052, "Quantum ESPRESSO": -0.052, "difference_percent": 0}, "conduction_band's_slope_over_the_undoped_one's": {"VASP": 1.02, "Quantum ESPRESSO": 1.02, "difference_percent": 0}, "scattering_potential_for_electrons_eV_ang3": {"VASP": 12, "Quantum ESPRESSO": 12, "difference_percent": 0}, "linear_strain_over_the_dopants'_density_ang3": {"VASP": 2.42, "Quantum ESPRESSO": 2.63, "difference_percent": 9}}, "run_times": ["PBEsol bands of the doped cell in Quantum ESPRESSO (24 atoms): 628 s on 32 vCPUs (AMD EPYC).", "PBEsol bands of the undoped cell in Quantum ESPRESSO (24 atoms): 301 s on 32 vCPUs (Intel Xeon)."]}